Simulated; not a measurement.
{"series": "Exchange of hydroxide, oxide or water for C₂H₂O₄, to give Hf(IV) with 2 × oxalate, at a net charge of q", "what_changes": "the net charge q, by protons", "about": "These values are gathered from the members' own records, and the series may have further members that aren't given here. A pair of members is compared in the methods that have both. The methods disagree on it if two put it in opposite orders, each by more than any stated margin, and it's otherwise too close to tell if one is within that margin. Signs are counted likewise. A percentage is null where the mean size is within the margin. Agreement between methods doesn't show that they're right.", "quantities": [{"quantity": "log₁₀ K of exchange, with 12 outer waters", "methods_and_checks": ["Single points in def2-TZVPD and SMD water, with any CCSD(T) in a local approximation (DLPNO) and near its basis limit, on B3LYP-D4's structures and vibrations of the lowest forms that a learned potential proposed, at 25 °C. Any CCSD(T) has ωB97M-V's outer waters. All methods share their arrangements, which scatter by about 6 kJ/mol a solute, so small differences between members may be chance. We found too few measured constants of this sort to check it. As a rough guide, this is the check of our binding constants. Against 553 binding constants that were measured, or follow from measured constants, ωB97M-V's values with 12 outer waters were 2.5 powers of ten off on average (50% of their mean size), with a mean error of +1.8."], "members": [{"member": "q = 0", "note": "[Hf(C₂O₄)(OH)₂(H₂O)₃] + C₂H₂O₄ ⇌ [Hf(C₂O₄)₂(H₂O)₄] + H₂O.", "ωB97M-V": 12.7, "PBE0-D3(BJ)": 11.0, "r²SCAN-D4": 10.8}, {"member": "q = −2", "note": "[Hf(C₂O₄)(OH)₄]²⁻ + C₂H₂O₄ ⇌ [Hf(C₂O₄)₂(OH)₂(H₂O)]²⁻ + H₂O.", "ωB97M-V": 18.1, "PBE0-D3(BJ)": 16.9, "r²SCAN-D4": 16.6, "CCSD(T)": 17.9}], "agreement": {"margin": 0.5, "all methods": {"on_each_member's_sign": {"agree": 2, "disagree": 0}, "on_each_pair's_order": {"agree": 1, "disagree": 0}}, "PBE0-D3(BJ) against ωB97M-V": {"on_each_member's_sign": {"agree": 2, "disagree": 0}, "on_each_pair's_order": {"agree": 1, "disagree": 0}, "mean_difference": -1.45, "mean_absolute_difference_as_percent_of_the_mean_size": 9.4, "mean_absolute_difference_in_changes_between_members_as_percent_of_their_mean_size": 9.3}, "r²SCAN-D4 against ωB97M-V": {"on_each_member's_sign": {"agree": 2, "disagree": 0}, "on_each_pair's_order": {"agree": 1, "disagree": 0}, "mean_difference": -1.7, "mean_absolute_difference_as_percent_of_the_mean_size": 11.0, "mean_absolute_difference_in_changes_between_members_as_percent_of_their_mean_size": 7.4}}}, {"quantity": "log₁₀ K of exchange, with no outer waters", "methods_and_checks": ["Single points in def2-TZVPD and SMD water, with any CCSD(T) in a local approximation (DLPNO) and near its basis limit, on B3LYP-D4's structures and vibrations of the lowest forms that a learned potential proposed, at 25 °C. Each species' form was chosen by ωB97M-V, allowing for outer waters, and so needn't be its lowest without them, or in another method. We found too few measured constants of this sort to check it. As a rough guide, this is the check of our binding constants. Against 553 binding constants that were measured, or follow from measured constants, ωB97M-V's values with no outer waters were 9.3 powers of ten off on average (185% of their mean size), with a mean error of +9.3."], "members": [{"member": "q = 0", "note": "[Hf(C₂O₄)(OH)₂(H₂O)₃] + C₂H₂O₄ ⇌ [Hf(C₂O₄)₂(H₂O)₄] + H₂O.", "ωB97M-V": 11.2, "PBE0-D3(BJ)": 10.2, "r²SCAN-D4": 10.5, "LC-ωPBE-D3(BJ)": 11.1}, {"member": "q = −2", "note": "[Hf(C₂O₄)(OH)₄]²⁻ + C₂H₂O₄ ⇌ [Hf(C₂O₄)₂(OH)₂(H₂O)]²⁻ + H₂O.", "ωB97M-V": 18.8, "PBE0-D3(BJ)": 18.0, "r²SCAN-D4": 18.4, "LC-ωPBE-D3(BJ)": 18.6, "CCSD(T)": 18.5}], "agreement": {"margin": 0.5, "all methods": {"on_each_member's_sign": {"agree": 2, "disagree": 0}, "on_each_pair's_order": {"agree": 1, "disagree": 0}}, "PBE0-D3(BJ) against ωB97M-V": {"on_each_member's_sign": {"agree": 2, "disagree": 0}, "on_each_pair's_order": {"agree": 1, "disagree": 0}, "mean_difference": -0.9, "mean_absolute_difference_as_percent_of_the_mean_size": 6.0, "mean_absolute_difference_in_changes_between_members_as_percent_of_their_mean_size": 2.6}, "r²SCAN-D4 against ωB97M-V": {"on_each_member's_sign": {"agree": 2, "disagree": 0}, "on_each_pair's_order": {"agree": 1, "disagree": 0}, "mean_difference": -0.55, "mean_absolute_difference_as_percent_of_the_mean_size": 3.7, "mean_absolute_difference_in_changes_between_members_as_percent_of_their_mean_size": 3.9}, "LC-ωPBE-D3(BJ) against ωB97M-V": {"on_each_member's_sign": {"agree": 2, "disagree": 0}, "on_each_pair's_order": {"agree": 1, "disagree": 0}, "mean_difference": -0.15, "mean_absolute_difference_as_percent_of_the_mean_size": 1.0, "mean_absolute_difference_in_changes_between_members_as_percent_of_their_mean_size": 1.3}}}, {"quantity": "the product's shortest bond from the centre to that ligand, in Å", "methods_and_checks": ["B3LYP-D4 in C-PCM water, with no outer waters. Each species' form was chosen by ωB97M-V, allowing for outer waters, and so needn't be its lowest without them, or in another method."], "members": [{"member": "q = 0", "note": "In [Hf(C₂O₄)₂(H₂O)₄].", "B3LYP-D4": 2.14}, {"member": "q = −2", "note": "In [Hf(C₂O₄)₂(OH)₂(H₂O)]²⁻.", "B3LYP-D4": 2.181}]}]}